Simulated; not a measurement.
{"formula": "La2CoNi3", "space_group": "R-3m", "property": "magnetic moments under pressure", "method": {"name": "r²SCAN, from cells of slightly less and more volume with the shape and atoms relaxed, at 0 K", "program": "dft", "known_error": "In our tests of r²SCAN on three strongly magnetic metals, the net moment's fall with pressure was within 12% of the measured one in two of them, but three times too small in YFe₂, and in 29 crystals whose d ln m/d ln V was 1 or more, another meta-GGA found no magnetic order in half, and typically differed by a factor of two in the rest."}, "notes": ["The remaining notes are on the crystal's structure and ground state.", "r²SCAN puts the magnetic metals Cr, Fe and Co too low in energy beside many of their compounds, so one that has been made can seem unstable, most of all where that element is among its competing phases.", "r²SCAN can give a metal moments that are too large, or that the real one lacks, and can choose the wrong order."], "caution": "The crystal's structure or ground state is in some doubt; see the notes after the results.", "structure": {"cell": {"a": 5.16, "c": 12.732}, "sites": [["La", "6c", 0, 0, 0.3756], ["Ni", "9d", 0.5, 0, 0.5], ["Co", "3a", 0, 0, 0]], "relaxed_in": "r²SCAN", "starting_structure": "a guess, made by putting other elements into a known structure and scaling its cell"}, "values": {"log_moment_slope_with_log_volume": 4.42, "hydrostatic_bulk_modulus_GPa": 90.6}, "ground_state": {"method": "r²SCAN", "program": "dft", "energy_above_hull_meV_per_atom": 82, "magnetic_order": "antiferromagnetic"}, "notes_on_the_results": {"notes": ["With 2% less and more volume (steps of 0.02 in ln V), and the shape and atoms relaxed, in the same magnetic order, the pressure changes by +1.85 and −1.78 GPa, which is a bulk modulus of 90.6 GPa. Each 1% of volume changes a by 0.38% and c by 0.25%.", "The integral of the spin density's size, which is 0.38 μB per atom, changes by −10.04% when squeezed and by +7.64% when stretched, so d ln m/d ln V is 4.42.", "The remaining notes are on the crystal's structure and ground state.", "In its magnetic order, a distortion strains the crystal by up to 1.4% and shifts atoms by up to 0.01 Å, which is averaged out in the structure that is given."]}, "run_times": {"this_property": ["r²SCAN relaxation in a fixed cell, 9 runs (12 atoms, 500 k-points, spin-polarised): from 50 s (1 step) to 2.0 min (3 steps) on 16 vCPUs, summing to 12 min."]}}